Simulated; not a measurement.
{"material": "amorphous Bi₅₀Si₅₀ oxide", "family": "optical oxide films and glasses", "design": {"base": "Bi", "second": "Si", "second_percent": 50, "third": null, "third_percent": 0, "fourth": null, "fourth_percent": 0}, "nominal_atomic_percent": {"Bi": 18.18, "O": 63.64, "Si": 18.18}, "method": "One cell of this glass, which learned potentials quenched from the melt and DFT then relaxed. One cell's values scatter about the glass's. Springs kept the hot anions from pairing. So fast a quench leaves more disorder than a real glass has, and the composition may really crystallise or unmix. VASP then calculated the cells in r²SCAN+rVV10 at one k-point, without spin. A cell counts as relaxed if no force is over 0.15 eV/Å. A learned potential proposes how the ions follow a strain or a field, and directions in which it slides are pinned. That can leave one cell's modulus a fifth too high. The moduli are Voigt's averages, an upper bound. Neighbours are counted within 1.32 times the cation's usual distance to its three nearest anions, and their means are over the cations. The mean bond length averages each kind of bond's median. The formation energy is from the elements' crystals and molecules, whose runs had their own cutoff and k-meshes, with no correction. The electrons' responses are plain r²SCAN's. The spectrum is of independent electrons on a finer mesh, with the empty bands raised by HSE06's shift. Tauc's line is fitted where α is 30,000 to 200,000 per cm, and no gap is given where it ends well below the cells' lowest transitions. The index is at 633 nm, from ε∞ in a finite field, with that spectrum's dispersion.", "check_against_measurements": {"summary": "Against measurements on dense films and bulk glasses of oxides and oxynitrides, this method's mean error, and its root-mean-square error in a change, were: density 1% low and 5% (45 cases); Young's modulus 18% low and 21% (29 cases); index 1% high and 3% (34 cases); dielectric constant κ 3% low and 37% (76 cases); Tauc gap 13% low and 23% (31 cases, and 1 with no value). Over amorphous materials of all sorts, they were 1% high and 2% for 50 bond lengths, and 1% high and 13% for 53 coordination numbers. No formation energy or thermal conductivity was compared.", "properties": {"density": {"bar": "met", "least_change_taken_as_resolved": "12%"}, "Young's modulus": {"bar": "missed, with an error in a change of 21% (23% among films), against a bar of 11% and 64% for predicting no change", "least_change_taken_as_resolved": "26%"}, "refractive index": {"bar": "missed, with an error in a change of 4.1% among films, against a bar of 3.5% and 19% for predicting no change", "least_change_taken_as_resolved": "7%"}, "dielectric constant κ": {"bar": "missed, with an error in a change of 37% (45% among films), against a bar of 15% and 90% for predicting no change", "least_change_taken_as_resolved": "57%"}, "Tauc gap": {"bar": "missed, with an error in a change of 23%, against a bar of 9% and 39% for predicting no change", "least_change_taken_as_resolved": "26%"}, "mean bond length": {"bar": "missed, with an error in a change of 2.7% among films, against a bar of 2% and 22% for predicting no change", "least_change_taken_as_resolved": "4%"}, "mean coordination number": {"bar": "missed, with an error in a change of 13% (15% among films), against a bar of 10% and 69% for predicting no change", "least_change_taken_as_resolved": "17%"}}}, "atoms_in_the_cell": {"Bi": 18, "O": 63, "Si": 18}, "density_g_per_cm3": 5.756, "youngs_modulus_gpa": 55.616, "mean_coordination": 4.556, "mean_bond_length_angstrom": 1.99, "formation_energy_ev_per_atom": -2.232, "bulk_modulus_gpa": 37.67, "shear_modulus_gpa": 22.177, "failures": [], "structure_from_the_learned_potential": {"cubic_cell_side_angstrom": 11.613, "positions_angstrom": {"Bi": [[8.015, 1.665, 3.996], [2.265, 1.523, 7.35], [10.534, 11.195, 9.314], [8.68, 6.131, 6.257], [10.427, 7.608, 9.089], [5.528, 4.486, 5.007], [7.098, 1.295, 11.051], [3.643, 2.583, 11.216], [5.847, 11.117, 6.347], [11.155, 10.894, 5.049], [1.955, 9.536, 7.407], [6.45, 6.296, 0.99], [9.789, 7.188, 2.251], [0.482, 9.52, 1.332], [5.734, 8.634, 9.905], [1.661, 3.74, 3.776], [0.792, 5.09, 0.472], [5.913, 3.945, 9.085]], "O": [[11.355, 1.321, 0.671], [4.358, 4.512, 6.796], [1.907, 3.817, 1.722], [2.503, 9.053, 1.116], [4.316, 0.931, 5.986], [0.695, 10.816, 11.09], [11.315, 3.812, 6.343], [3.566, 2.934, 4.47], [7.364, 9.604, 3.396], [6.239, 3.245, 11.096], [8.303, 5.254, 1.308], [3.002, 6.111, 8.524], [1.436, 11.333, 6.436], [11.407, 6.257, 5.33], [11.434, 5.996, 7.957], [3.501, 0.445, 3.506], [5.843, 1.742, 3.979], [9.449, 2.816, 1.626], [7.847, 7.698, 11.594], [6.669, 5.75, 6.299], [11.252, 7.571, 0.783], [10.465, 5.122, 2.62], [9.476, 9.479, 10.341], [5.583, 11.061, 8.408], [10.984, 3.767, 11.288], [1.161, 1.731, 3.633], [3.97, 9.665, 6.235], [10.55, 1.372, 5.494], [2.43, 4.603, 10.675], [1.185, 8.537, 5.64], [3.537, 6.719, 1.709], [5.025, 8.177, 0.264], [3.999, 9.758, 9.943], [8.189, 3.85, 3.612], [9.253, 2.589, 7.457], [9.252, 1.733, 10.804], [4.073, 2.978, 9.177], [8.739, 7.462, 7.895], [8.826, 11.589, 8.057], [1.89, 5.207, 6.386], [2.796, 7.173, 10.852], [11.173, 8.25, 3.591], [8.468, 7.614, 4.735], [3.807, 8.204, 3.933], [4.704, 0.672, 10.604], [3.953, 5.515, 3.968], [3.836, 7.084, 6.324], [7.555, 0.393, 2.209], [6.959, 10.066, 10.885], [7.134, 1.877, 8.93], [9.587, 11.082, 3.493], [7.249, 1.287, 6.37], [2.05, 0.422, 1.392], [4.923, 5.654, 10.261], [1.677, 6.75, 3.6], [11.269, 9.439, 8.196], [6.56, 7.091, 2.962], [0.108, 1.665, 7.902], [8.851, 9.842, 1.235], [1.048, 10.805, 3.489], [1.844, 1.621, 10.628], [5.999, 8.388, 5.268], [2.935, 11.599, 8.586]], "Si": [[0.585, 7.496, 4.586], [9.087, 4.251, 2.313], [3.306, 5.708, 6.999], [1.104, 0.672, 0.074], [0.277, 5.323, 6.6], [4.32, 1.499, 4.43], [4.381, 8.327, 5.442], [3.322, 5.823, 10.08], [3.436, 7.897, 0.556], [8.277, 9.276, 11.418], [3.281, 6.807, 3.309], [10.262, 2.437, 0.235], [8.141, 1.407, 7.735], [4.297, 11.275, 9.423], [8.336, 10.644, 2.578], [1.943, 0.47, 3.02], [7.091, 8.147, 4.069], [10.73, 2.33, 6.797]]}}, "structure_relaxed_by_dft": {"cubic_cell_side_angstrom": 11.503, "positions_angstrom": {"Bi": [[8.022, 1.61, 3.986], [2.307, 1.588, 7.302], [10.493, 11.217, 9.235], [8.625, 6.032, 6.221], [10.343, 7.596, 9.015], [5.501, 4.433, 4.848], [6.966, 1.258, 11.017], [3.586, 2.637, 11.167], [5.852, 10.965, 6.335], [11.072, 10.76, 5.075], [1.944, 9.459, 7.381], [6.321, 6.205, 0.914], [9.632, 7.1, 2.171], [0.435, 9.434, 1.349], [5.74, 8.607, 9.762], [1.661, 3.74, 3.765], [0.72, 5.036, 0.49], [5.83, 3.9, 8.939]], "O": [[11.275, 1.307, 0.794], [4.344, 4.426, 6.713], [1.893, 3.736, 1.686], [2.493, 9.003, 1.156], [4.333, 0.932, 6.019], [0.707, 10.736, 11.012], [11.211, 3.781, 6.221], [3.549, 2.892, 4.475], [7.229, 9.37, 3.204], [6.112, 3.266, 11.007], [8.225, 5.213, 1.297], [2.929, 6.046, 8.404], [1.434, 11.262, 6.377], [11.274, 6.208, 5.218], [11.322, 5.953, 7.853], [3.499, 0.375, 3.567], [5.819, 1.752, 3.963], [9.249, 2.734, 1.57], [7.797, 7.647, 11.462], [6.603, 5.645, 6.238], [11.122, 7.477, 0.703], [10.43, 5.024, 2.51], [9.428, 9.441, 10.212], [5.552, 10.863, 8.415], [10.825, 3.677, 11.154], [1.169, 1.691, 3.705], [3.971, 9.601, 6.171], [10.383, 1.346, 5.47], [2.437, 4.599, 10.6], [1.16, 8.477, 5.57], [3.522, 6.646, 1.63], [5.025, 8.118, 0.259], [3.921, 9.641, 9.912], [8.183, 3.85, 3.644], [9.166, 2.635, 7.438], [9.228, 1.508, 10.687], [3.973, 2.919, 9.061], [8.628, 7.448, 7.818], [8.766, 11.496, 7.951], [1.881, 5.154, 6.253], [2.751, 7.184, 10.704], [11.001, 8.244, 3.521], [8.41, 7.46, 4.62], [3.782, 8.131, 3.862], [4.672, 0.674, 10.564], [3.78, 5.422, 3.911], [3.827, 7.012, 6.247], [7.441, 0.356, 2.149], [6.931, 10.051, 10.829], [7.042, 1.848, 8.872], [9.352, 10.947, 3.6], [7.197, 1.324, 6.295], [2.114, 0.471, 1.418], [4.894, 5.682, 10.105], [1.605, 6.751, 3.458], [11.216, 9.399, 8.088], [6.39, 6.843, 2.987], [0.12, 1.683, 7.848], [8.878, 9.755, 1.23], [1.022, 10.668, 3.437], [1.794, 1.649, 10.541], [5.975, 8.295, 5.226], [2.907, 11.501, 8.533]], "Si": [[0.538, 7.471, 4.489], [9.008, 4.188, 2.286], [3.295, 5.628, 6.895], [1.126, 0.687, 0.133], [0.275, 5.292, 6.492], [4.314, 1.465, 4.447], [4.354, 8.257, 5.372], [3.28, 5.825, 9.958], [3.419, 7.883, 0.521], [8.253, 9.223, 11.307], [3.219, 6.753, 3.223], [10.149, 2.333, 0.236], [8.069, 1.428, 7.675], [4.239, 11.156, 9.401], [8.212, 10.503, 2.547], [1.953, 0.449, 3.047], [7.001, 7.965, 3.992], [10.623, 2.332, 6.742]]}}, "run_times": ["melt and quench on the learned potential PET-MAD-S 1.6 (with VASP's single points, to correct its pressure), 6 runs (99 atoms): 6,390 to 7,204 s each on 4 vCPUs (AMD EPYC).", "r²SCAN+rVV10 relaxation in VASP, 6 runs (99 atoms): 409 to 1,026 s each on 16 vCPUs (AMD EPYC).", "r²SCAN response to a field in VASP, 3 runs (99 atoms): 1,127 to 2,641 s each on 16 vCPUs (AMD EPYC).", "r²SCAN response to a field in VASP (again, by damped steps, as the Born charges had missed their sum rule), 2 runs (99 atoms): 1,979 to 2,975 s each on 16 vCPUs (AMD EPYC).", "r²SCAN+rVV10 force constants in VASP, 2 runs (99 atoms): 499 to 574 s each on 16 vCPUs (AMD EPYC).", "r²SCAN+rVV10 elastic constants in VASP, 5 runs (99 atoms): 941 to 1,236 s each on 16 vCPUs (AMD EPYC, Intel Xeon).", "HSE06 levels in VASP, 4 runs (99 atoms): 175 to 271 s each on 16 vCPUs (AMD EPYC, Intel Xeon).", "r²SCAN optical spectrum in VASP, 4 runs (99 atoms): 322 to 689 s each on 16 vCPUs (AMD EPYC, Intel Xeon).", "r²SCAN response to a field in VASP (again, by damped steps, as the Born charges had missed their sum rule), with no result: 3,259 s on 16 vCPUs (AMD EPYC).", "r²SCAN+rVV10 elastic constants in VASP, with no result: 1,149 s on 16 vCPUs (AMD EPYC).", "r²SCAN response to a field in VASP, with no result: 3,434 s on 16 vCPUs (Intel Xeon)."]}